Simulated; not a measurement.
{"fragment": "SiHI2", "formula": "SiHI2", "covered_by": "F*, 25 in the cell, or 16.3 a nm²", "face": "NbSi₂(10-12)", "about": "Part of a network of reactions for the thermal atomic layer deposition of NbSi2 on itself. The slab was cut from the crystal at rev-vdW-DF2's lattice (a = 4.810, c = 6.607 Å), and is 7.6 Å thick, with its lowest 52% of atoms held and Si outermost. In rev-vdW-DF2 it had the lowest surface energy, by only 1 to 3%, of 24 endings of 6 low-index faces that aren't polar, each in its smallest cell, at chemical potentials midway between those of the film's equilibria with its two neighbouring solids. In rev-vdW-DF2's tests of this slab with Cl, CO and an adatom, a finer k-mesh than the energies' moved an energy of adsorption by up to 0.006 eV (0.5%), a wider cell (where the site was the same) by 0.01 eV (1.0%), and more held layers by 0.03 eV (2.5%), where the percentages are of those energies' mean size.", "method": "Plane-wave PAW DFT in our DFT code. rev-vdW-DF2 made the structures and vibrations, from starts that learned potentials proposed, and r²SCAN+rVV10, optB88-vdW and RPBE are single points on those structures. optB88-vdW is close kin to rev-vdW-DF2, so their agreement shows little. RPBE has no dispersion, so it binds large fragments too weakly, to the slab and to each other. A star marks what is adsorbed. Energies are electronic, with no zero-point energy unless they say so. PET-MAD ran with D3 dispersion. The slab is Nb27Si60, with its lowest 45 atoms held, in a cell of 1.53 nm² by 25 Å, with a dipole correction. Its k-mesh is 2×2 shifted for structures and 3×3 shifted for energies, which are extrapolated from a Gaussian smearing of 0.2 eV. Each energy had a search for lower electronic states. rev-vdW-DF2's also tested for a magnet, and the other methods have spin only where it found one. In a bond or a structure the slab's atoms are marked (s) and the layer's (l), and z is from the slab's highest atom under the layer alone. Atoms count as bonded within 1.22 times the sum of their covalent radii plus 0.1 Å, and hollows of different stacking aren't told apart. Wavenumbers are with the slab held still, so by the reduced mass the stretch of a bond to one of its atoms is too low, by up to about half where that atom is much the lighter. The layer is held still too, so the stretch of a heavy atom's bond to one of its light atoms can be several times too low. The layer's copies are spectators, and whatever the equation names is added to them. Every structure has that same count, which stay whole on the slab but are arranged anew, and its energy is taken against the layer alone, as its own search arranged it, which needn't be the lowest way. What is added can squeeze the spectators into the rest of a small cell, which can cost more than on a wide face at this coverage. Only a metal atom that is added, bare or in a complex, may bond to spectators, and not if one of its ligands is their like. Any other bond to one counts as another species, and so as another step. Whether such a layer would form, or last at a process's temperature, isn't tested here.", "the_layer_alone_in_rev-vdW-DF2": {"copies_by_their_bonds": {"F to 1 Si": 13, "F to 1 Nb and 1 Si": 10, "F to 2 Nb and 1 Si": 2}, "copies_under_a_slab_atom": 3, "it_rebuilds_the_face": "It moves atoms of the slab by up to about 1.6 Å."}, "known_errors": ["Against 9 binding energies of H, O and small molecules on Ru, Rh and Ir, derived from measurements, the mean absolute error was 0.33 eV (29% of the mean size) in rev-vdW-DF2, 0.49 (43%) in r²SCAN+rVV10, 0.33 (29%) in optB88-vdW and 0.29 (25%) in RPBE. In rev-vdW-DF2, all of them were too strong. RPBE's error is mostly that of NH₃ and two alkanes, which it binds too weakly or not at all. In rev-vdW-DF2, 7 differences between them of over 0.2 eV (0.61 on average) were 25% off, and 100% had the right sign. So rev-vdW-DF2 missed our pass mark (0.2 eV and 25%, with differences under 50% off and 85% right in sign). Trends between faces are barely tested. No measured case had a halogen, a precursor or a large ligand, or was on Mo or a compound.", "That check is of clean faces. Among spectators only two values were checked, water's binding among O on Ru and CO's barrier to burning among O on Rh (with 0.44 of a layer, against the measured 0.5), and the mean absolute error was 0.18 eV (20% of the mean size) in rev-vdW-DF2, 0.33 (37%) in r²SCAN+rVV10, 0.18 (21%) in optB88-vdW and 0.27 (30%) in RPBE. These are too few for a pass.", "A lower arrangement may exist. A fragment that is no step's reactant has seldom had such a start.", "Of 161 random states and tops on covered faces, a search twice as long from another seed found one lower by over 0.1 eV for 29 (18%), by 1.12 eV at most, and only a higher one for 25. It found one for 1 of the 2 that had none.", "In 14 random cases with no spin in the narrower cells, VASP's r²SCAN+rVV10 gave the saddles' heights over their two ends within 0.008 eV of this program's on average (1.0% of their mean size), and 0.04 eV at worst."], "search": "The learned potential PET-MAD relaxed 118 starts, and then 128 changes to the lowest. Some were set aside, as one of the slab's atoms left its site (38 starts); a spectator rose out of contact with the slab (19 starts); it broke up (12 starts); it bonded to a spectator (5 starts). Another learned potential relaxed the lowest again. DFT relaxed 2 of the proposed structures.", "reaction": "2 HI(g) + SiH4(g) → SiHI2* + 2.5 H2(g)", "its_energy_eV": {"covered": {"rev-vdW-DF2": -2.3, "r²SCAN+rVV10": -2.51, "optB88-vdW": -2.46, "RPBE": -1.33, "range": "1.18 eV, 55% of their mean size (0.21 eV without RPBE)", "signs": "agree"}, "clean": {"rev-vdW-DF2": -2.64, "r²SCAN+rVV10": -2.62, "optB88-vdW": -2.62, "RPBE": -1.5}}, "rise_from_the_clean_face_eV": {"rev-vdW-DF2": 0.34, "r²SCAN+rVV10": 0.11, "optB88-vdW": 0.16, "RPBE": 0.17, "range": "0.23 eV, 118% of their mean size (0.23 eV without RPBE)", "signs": "agree"}, "in_rev-vdW-DF2": {"bonded": "Si to 1 Si", "bonded_on_the_clean_face": "Si to 1 Nb; I to 1 Nb and 1 Si", "bonds_to_the_slab_Å": {"Si2–Si(s)": [2.4]}, "own_bonds_Å": {"I1–Si2": 2.45, "Si2–H3": 1.48, "Si2–I4": 2.44}, "bader_charge_e": 0.25, "bader_charges_e": {"I1": -0.43, "Si2": 1.67, "H3": -0.58, "I4": -0.42}, "work_function_eV": {"the_layer_alone": 6.21, "with_it": 5.91}, "wavenumbers_cm-1": "14 35 41 46 50 100 223 353 397 679 718 2211", "to_the_nearest_spectators_Å": ["Si2–F(l) 3.27", "I1–F(l) 3.28", "Si2–F(l) 3.34"], "structure_Å": "I1 0.00 0.00 2.92; Si2 1.93 0.89 1.71; H3 1.93 2.34 2.00; I4 4.11 0.01 2.40; Si(s) 1.57 0.70 -0.66; F(l) 3.33 3.56 0.47; F(l) 0.09 -2.61 0.94; F(l) 0.83 3.58 0.08"}, "doubts": ["Some of these results are doubtful; see the notes after them."], "notes_on_the_results": {"doubts": ["SiHI2*, with the layer, moves an atom of the slab by about 1.98 Å, so it doesn't simply lie on the face as that was cut.", "In rev-vdW-DF2 2 of 5 starts of SiHI2* on the clean face didn't stay as they were. The lowest of those became SiHI* + I*, 0.64 eV below the given state, which may be short-lived."]}, "run_times": ["a search for a fragment's layers with the learned potential PET-MAD (123 atoms): 4,929 s on 16 vCPUs (AMD EPYC).", "anneals by molecular dynamics, and relaxations with a learned potential, and not DFT (112 atoms): 161 s on one shared H100.", "relaxations with a learned potential, and not DFT, 2 runs (112 to 116 atoms): 1 to 2 s each on one shared H100.", "rev-vdW-DF2 relaxation of a slab in our DFT code, 7 runs (112 to 116 atoms): 68 to 247 s each on 16 vCPUs (AMD EPYC, Intel Xeon).", "rev-vdW-DF2 single point on a slab in our DFT code, with a search for lower electronic states, 6 runs (112 to 116 atoms): 32 to 853 s each on 16 vCPUs (AMD EPYC, Intel Xeon).", "a search for a fragment's poses with the learned potential PET-MAD (91 atoms): 613 s on 16 vCPUs (AMD EPYC).", "a search for a fragment's poses among spectators with the learned potential PET-MAD (116 atoms): 1,445 s on 16 vCPUs (AMD EPYC).", "r²SCAN+rVV10 single point on a slab in our DFT code, with a search for lower electronic states, 3 runs (112 to 116 atoms): 146 to 556 s each on 16 vCPUs (AMD EPYC, Intel Xeon).", "optB88-vdW single point on a slab in our DFT code, with a search for lower electronic states, 3 runs (112 to 116 atoms): 47 to 243 s each on 16 vCPUs (AMD EPYC, Intel Xeon).", "RPBE single point on a slab in our DFT code, with a search for lower electronic states, 3 runs (112 to 116 atoms): 42 to 77 s each on 16 vCPUs (AMD EPYC, Intel Xeon).", "rev-vdW-DF2 force constants of an adsorbate by finite differences in our DFT code (116 atoms): 573 s on 16 vCPUs (Intel Xeon)."]}